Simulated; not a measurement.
{"formula": "Bi4Al7CrO18", "space_group": "P2", "property": "relaxed structure and formation energy", "method": {"name": "r²SCAN+U (U = 1 eV on Cr)", "program": "dft", "known_error": "On oxides and halides with a U in our tests, it missed measured formation enthalpies by 0.03 eV per atom and volumes by 1% on average. Its competing phases and elements may have used any of our builds. Put on one zero, their energies agreed within 0.13 meV per atom in nine of ten, but about one magnetic run in fifty ended in another state."}, "notes": ["A learned potential took the relaxation's first steps, and DFT finished it. No distortion of lower symmetry was looked for, except any that an order of spins or orbitals brings, so the crystal may be unstable against one.", "The values with spin–orbit coupling rest on a further run, with no atom moved and the spins started along c. All the others leave it out. In our tests on four compounds of Pb, formation energies lay 0.12 eV per atom below measured enthalpies on average without the coupling, and 0.03 below with it.", "The hull is built from a list of measured and predicted phases of these elements, in the same method. Most of those were relaxed by a learned potential and then loosely by DFT, which in a few left the potential's cell as it was.", "The energies of the metals with a U, and of O₂, F₂ and Cl₂, each have a shift that is fitted to measured formation enthalpies.", "A label such as Bi1 counts that element's sites, in the structure's order.", "The formation energy is relative to rhombohedral Bi, fcc Al, Cr's fitted energy and O₂'s fitted energy.", "Our list of phases has no other structure of this formula, so none was compared.", "The relaxed crystal is itself among the listed phases, one from the Materials Project.", "In our tests on oxides, the gap in r²SCAN with a U missed measured ones by 0.5 eV on average, and was about as often too wide as too narrow.", "With spin–orbit coupling a gap in r²SCAN+U is usually too narrow, so it needn't be nearer the real one than the gap without.", "r²SCAN+U can choose the wrong magnetic order, or give one to a crystal that really has none."], "caution": "Some of these results are doubtful; see the notes after them.", "values": {"formation_energy_eV_per_atom": -2.662, "energy_above_hull_meV_per_atom": 0, "band_gap_eV": 2.54, "gap_is_direct": false, "least_direct_gap_eV": 2.62, "density_g_per_cm3": 6.24, "volume_Å3_per_atom": 12.1, "magnetic_order": "ferromagnetic", "kind_of_order_is_decided_in_this_method": false, "net_moment_μB_per_formula_unit": 3.0, "formation_energy_with_spin_orbit_eV_per_atom": -2.604, "band_gap_with_spin_orbit_eV": 2.38, "dimensions_of_bonding": 3, "is_polar": true, "nearest_neighbours_Å": {"Al–O": 1.74, "Cr–O": 1.95, "Bi–O": 2.15}, "neighbours": {"Bi1 and Bi2": "6 O (4 at 2.15 to 2.40 and 2 at 2.88 to 2.93 Å) [more O from 3.40 Å]", "Al1, Al2 and Al3": "6 O at 1.85 to 1.96 Å [AlO₆ octahedron, angles 79 to 98°]", "Al4 and Al5": "4 O at 1.74 to 1.79 Å [AlO₄ tetrahedron, angles 106 to 113°]", "Cr": "6 O (2 at 1.95, 2 at 1.99 and 2 at 2.01 Å) [CrO₆ octahedron, angles 79 to 99°]", "O1 and O2": "2 Al at 1.74 Å (178 to 180° apart)", "O3, O4 and O10": "2 Al at 1.79 to 1.96 Å and 2 Bi (1 at 2.15 to 2.16 and 1 at 2.88 to 2.93 Å)", "O5": "3 Al (1 at 1.76 and 2 at 1.87 Å)", "O6": "2 Al at 1.94 Å (101° apart) and 2 Bi at 2.16 and 2.39 Å", "O7": "1 Al at 1.92 Å, 1 Cr at 1.99 Å and 2 Bi at 2.17 and 2.40 Å", "O8": "2 Al at 1.76 and 1.85 Å and 1 Cr at 1.95 Å", "O9": "1 Al at 1.79 Å, 1 Cr at 2.01 Å and 2 Bi at 2.15 and 2.92 Å"}, "shortest_distances_of_other_pairs_Å": {"Al–Al": 2.74, "Al–Cr": 2.76, "Bi–Al": 3.24, "Bi–Cr": 3.27, "Bi–Bi": 3.81}, "lowest_mixture_of_other_formulas": [{"formula": "Bi2Al4O9", "space_group": "Pbam", "share_of_atoms": 0.875, "formation_energy_eV_per_atom": -2.75, "structure_is_from": "the Materials Project"}, {"formula": "Cr2O3", "space_group": "R-3c", "share_of_atoms": 0.083, "formation_energy_eV_per_atom": -2.375, "structure_is_from": "the Materials Project"}, {"formula": "Bi2O3", "space_group": "P2_1/c", "share_of_atoms": 0.042, "formation_energy_eV_per_atom": -1.373, "structure_is_from": "the Materials Project"}], "energy_above_that_mixture_meV_per_atom": -1}, "structure": {"cell": {"a": 7.76, "b": 5.742, "c": 8.148, "beta": 90.08}, "sites": [["Bi", "2e", 0.1703, 0.0003, 0.6687], ["Bi", "2e", 0.327, 0, 0.1669], ["Al", "1a", 0, 0.2636, 0], ["Al", "1a", 0, 0.7408, 0], ["Al", "1d", 0.5, 0.7408, 0.5], ["Al", "2e", 0.1464, 0.5033, 0.3379], ["Al", "2e", 0.3505, 0.5044, 0.8403], ["Cr", "1d", 0.5, 0.2599, 0.5], ["O", "1b", 0, 0.5021, 0.5], ["O", "1c", 0.5, 0.5098, 0], ["O", "2e", 0.1237, 0.7512, 0.2059], ["O", "2e", 0.1265, 0.2537, 0.2068], ["O", "2e", 0.1375, 0.5023, 0.9149], ["O", "2e", 0.1417, 0.0021, 0.933], ["O", "2e", 0.3539, 0.9923, 0.4315], ["O", "2e", 0.3596, 0.5125, 0.4108], ["O", "2e", 0.3708, 0.2518, 0.7133], ["O", "2e", 0.3719, 0.7504, 0.7072]], "relaxed_in": "r²SCAN+U (U = 1 eV on Cr)", "before_relaxation": {"source": "a calculated one from the Materials Project", "space_group": "P2", "cell": {"a": 7.8, "b": 5.823, "c": 8.243, "beta": 90.13}, "sites": [["Bi", "2e", 0.1692, 0, 0.67], ["Bi", "2e", 0.3277, 0.0011, 0.1675], ["Al", "1a", 0, 0.2651, 0], ["Al", "1a", 0, 0.7409, 0], ["Al", "1d", 0.5, 0.7412, 0.5], ["Al", "2e", 0.1456, 0.5044, 0.3373], ["Al", "2e", 0.3503, 0.5047, 0.8405], ["Cr", "1d", 0.5, 0.2607, 0.5], ["O", "1b", 0, 0.5021, 0.5], ["O", "1c", 0.5, 0.5051, 0], ["O", "2e", 0.1226, 0.7509, 0.2058], ["O", "2e", 0.125, 0.2552, 0.2075], ["O", "2e", 0.1374, 0.5033, 0.9146], ["O", "2e", 0.1427, 0.0027, 0.9349], ["O", "2e", 0.352, 0.9915, 0.4333], ["O", "2e", 0.3591, 0.5149, 0.4107], ["O", "2e", 0.3711, 0.2528, 0.7147], ["O", "2e", 0.3738, 0.7506, 0.7087]]}}, "notes_on_the_results": {"notes": ["Another state ties with parallel spins, which are shown by convention.", "The lowest orders that were compared lie within 1 meV per magnetic atom of each other, so in this method the crystal would order only below about 10 K, if at all, unless other pairs of spins couple more strongly.", "Through its 6 O, each Bi shares edges with 2 Bi, 3 Al and 1 Cr, and corners with 2 Bi (Bi–O–Bi 137 to 138°) and 4 Al. Through their 6 O, Al1 and Al2 each share edges with 4 Bi and 2 Al, and corners with 4 Al (Al–O–Al 122 to 132°). Through its 6 O, Al3 shares edges with 4 Bi and 2 Cr, and corners with 4 Al (Al–O–Al 123 to 135°). Through their 4 O, Al4 and Al5 each share corners with 4 Bi, 4 Al (Al–O–Al 122 to 180°) and 1 Cr. Through its 6 O, Cr shares edges with 4 Bi and 2 Al, and corners with 4 Al.", "The magnetic order is undecided, since the lowest states are too close to rank with confidence.", "The gap depends on the order: in r²SCAN+U and on the same k-points, another state, with opposed spins and no net moment, has a gap that is 0.09 eV wider.", "Occupations of the d shells' natural orbitals, out of 1 for each spin, with U = 1 eV on Cr: Cr, majority 0.99 × 3, 0.31, 0.29 and minority 0.25, 0.23, 0.09 × 2, 0.08.", "The band gap is indirect, from Γ to the zone-boundary point k = (0, 0.5, 0). Both edges of the gap belong to the majority spin. The least direct gap within one spin lies at the zone-boundary point k = (0, 0.5, 0). Here k is in the reciprocal axes of the conventional cell."]}, "run_times": {"relaxation_and_ground_state": ["The learned potential PET-OMat, first guess at the structure, which DFT may not use (30 atoms): 13 s on 4 vCPUs (AMD EPYC).", "r²SCAN+U single point, 11 runs (spin-polarised): from 10 s (60 atoms, 2×2×2 k-mesh, light settings) to 56 s (60 atoms, 64 k-points) on 16 vCPUs (AMD EPYC), summing to 4.0 min.", "r²SCAN+U single point, 2 runs (30 atoms, 16 k-points, light settings): 18 s and 18 s (spin-polarised) on 4 vCPUs (AMD EPYC).", "r²SCAN+U relaxation (30 atoms, 24 k-points, spin-polarised, 6 steps): 28 s on 16 vCPUs (AMD EPYC).", "r²SCAN+U single point with band energies, 3 runs (30 atoms, spin-polarised): from 16 s (16 k-points, bands at 13 k-points) to 67 s (128 k-points, bands at 66 k-points) on 16 vCPUs (AMD EPYC), summing to 2.0 min.", "r²SCAN+U+SOC single point with band energies, 2 runs (30 atoms, 16 k-points): 32 s (bands at 13 k-points) and 35 s (with a search for the band edges over many further k-points) on 16 vCPUs (AMD EPYC).", "Together these used 2.1 vCPU-hours."]}}